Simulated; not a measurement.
{"formula": "RbNa3Tl2I6", "space_group": "C2/m", "property": "relaxed structure and formation energy", "method": {"name": "r²SCAN+rVV10", "program": "our DFT code"}, "notes": ["A learned potential took the relaxation's first steps, and DFT finished it. No distortion of lower symmetry was looked for, except any that an order of spins or orbitals brings, so the crystal may be unstable against one.", "The values with spin–orbit coupling rest on a further run, with no atom moved. All the others leave it out. In our tests on six compounds, our DFT code and VASP differed by 0.01 eV per atom on average in the coupling's effect on the formation energy.", "The hull is built from a list of measured and predicted phases of these elements, in the same method. Most of those were relaxed by a learned potential and then loosely by DFT, which in a few left the potential's cell as it was.", "Without spin–orbit coupling, which lowers free atoms of Tl, Pb, Bi and Po, the cohesive energy is too high.", "A label such as Na1 counts that element's sites, in the structure's order.", "The formation energy is relative to bcc Rb, bcc Na, hcp Tl and solid I₂.", "Our list of phases has no other structure of this formula, so none was compared.", "Without spin–orbit coupling, the gap in r²SCAN+rVV10 of a halide of Tl or Pb is typically about 10% too narrow.", "With spin–orbit coupling a gap in r²SCAN+rVV10 is usually too narrow, so it needn't be nearer the real one than the gap without."], "values": {"formation_energy_eV_per_atom": -1.243, "energy_above_hull_meV_per_atom": 19, "cohesive_energy_eV_per_atom": 2.71, "band_gap_eV": 3.31, "gap_is_direct": false, "least_direct_gap_eV": 3.42, "density_g_per_cm3": 4.8, "volume_Å3_per_atom": 38.19, "magnetic_order": "none", "formation_energy_with_spin_orbit_eV_per_atom": -1.206, "band_gap_with_spin_orbit_eV": 2.97, "least_direct_gap_with_spin_orbit_eV": 3.08, "dimensions_of_bonding": 3, "is_polar": false, "nearest_neighbours_Å": {"Na–I": 3.19, "Tl–I": 3.46, "Rb–I": 3.55}, "neighbours": {"Rb": "6 I (2 at 3.55 and 4 at 3.56 Å) [RbI₆ octahedron, angles 83 to 97°]", "Na1 and Na2": "6 I at 3.19 to 3.26 Å [NaI₆ octahedron, angles 85 to 95°]", "Tl": "6 I at 3.46 to 3.53 Å [TlI₆ octahedron, angles 83 to 97°]", "I1": "3 Na (2 at 3.25 and 1 at 3.26 Å) and 3 Tl (1 at 3.46 and 2 at 3.48 Å)", "I2": "3 Na (1 at 3.19 and 2 at 3.26 Å), 2 Tl at 3.51 Å and 1 Rb at 3.55 Å", "I3": "3 Na (2 at 3.20 and 1 at 3.24 Å), 1 Tl at 3.53 Å and 2 Rb at 3.56 Å"}, "lowest_mixture_of_other_formulas": [{"formula": "NaI", "space_group": "Fm-3m", "share_of_atoms": 0.5, "formation_energy_eV_per_atom": -1.472, "structure_is_from": "the Materials Project"}, {"formula": "TlI", "space_group": "Cmcm", "share_of_atoms": 0.333, "formation_energy_eV_per_atom": -0.724, "structure_is_from": "the Materials Project"}, {"formula": "RbI", "space_group": "Fm-3m", "share_of_atoms": 0.167, "formation_energy_eV_per_atom": -1.71, "structure_is_from": "the Materials Project"}], "energy_above_that_mixture_meV_per_atom": 19}, "structure": {"cell": {"a": 20.973, "b": 4.696, "c": 9.667, "beta": 105.71}, "sites": [["Rb", "2a", 0, 0, 0], ["Na", "2c", 0, 0, 0.5], ["Na", "4i", 0.3334, 0, 0.1675], ["Tl", "4i", 0.3323, 0, 0.6648], ["I", "4i", 0.1616, 0, 0.5973], ["I", "4i", 0.1754, 0, 0.0708], ["I", "4i", 0.4937, 0, 0.2724]], "relaxed_in": "r²SCAN+rVV10", "before_relaxation": {"source": "a calculated one from the Alexandria database", "space_group": "C2/m", "cell": {"a": 21.327, "b": 4.82, "c": 9.816, "beta": 104.87}, "sites": [["Rb", "2a", 0, 0, 0], ["Na", "2c", 0, 0, 0.5], ["Na", "4i", 0.3332, 0, 0.169], ["Tl", "4i", 0.3322, 0, 0.666], ["I", "4i", 0.1621, 0, 0.5959], ["I", "4i", 0.1753, 0, 0.0707], ["I", "4i", 0.4937, 0, 0.2724]]}}, "notes_on_the_results": {"notes": ["Through its 6 I, Na1 shares edges with 6 Na and 4 Tl, and corners with 2 Tl. Through its 6 I, Na2 shares edges with 6 Na and 4 Tl, and corners with 5 Tl. Through its 6 I, Tl shares edges with 6 Na and 4 Tl, and corners with 6 Na. That count leaves out Rb.", "No moments survive from a start with parallel spins.", "The band gap is indirect, from the zone-boundary point k = (1, 0, −0.5) to the zone-boundary point k = (0.5, 0.5, 0). The least direct gap lies at the zone-boundary point k = (1, 0, −0.5). Here k is in the reciprocal axes of the conventional cell."], "on_the_method": {"known_error": "On compounds with a large volume per atom in our tests, it missed measured formation enthalpies by 0.06 eV per atom and volumes by 1.7% on average. Its competing phases and elements may have used any of our builds. Put on one zero, their energies agreed within 0.13 meV per atom in nine of ten, but about one magnetic run in fifty ended in another state."}}, "run_times": {"relaxation_and_ground_state": ["The learned potential PET-MAD, first guess at the structure, which DFT may not use (12 atoms): 10 s on 4 vCPUs (AMD EPYC).", "Our DFT code, r²SCAN+rVV10 single point, 2 runs (12 atoms): 15 s (15 k-points) and 31 s (24 k-points, spin-polarised) on 4 vCPUs (Intel Xeon).", "Our DFT code, r²SCAN+rVV10 relaxation, 2 runs (12 atoms): 17 s (24 k-points, 6 steps) and 19 s (96 k-points, 2 steps) on 16 vCPUs (Intel Xeon).", "Our DFT code, r²SCAN+rVV10 single point with band energies, 2 runs (12 atoms, 24 k-points): 16 s (bands at 46 k-points) and 18 s (bands at 75 k-points) on 16 vCPUs (Intel Xeon).", "Our DFT code, r²SCAN+rVV10+SOC single point with band energies, 2 runs (12 atoms, 15 k-points): 12 s (bands at 11 k-points) and 12 s (with a search for the band edges over many further k-points) on 16 vCPUs.", "Together these used 29 vCPU-minutes."]}}